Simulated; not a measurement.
{"material": "amorphous Sb₂₅Si₆Te₆₉", "family": "selector and phase-change alloys", "design": {"base": "Te", "second": "Sb", "second_percent": 25, "third": "Si", "third_percent": 6, "fourth": null, "fourth_percent": 0}, "nominal_atomic_percent": {"Sb": 25.0, "Si": 6.0, "Te": 69.0}, "method": "One cell of this glass, which learned potentials quenched from the melt and DFT then relaxed. One cell's values scatter about the glass's. The melts were cooled under a load, which was chosen to bring six trial glasses near their measured densities. So fast a quench leaves more disorder than a real glass has, and the composition may really crystallise or unmix. The cells were relaxed in r²SCAN+rVV10 at one k-point, without spin, first by VASP and then more tightly by our DFT code, which moved this cell's atoms by up to 0.61 Å. The density, the neighbours, the spectrum and HSE06's levels are our DFT code's, of the cells as it left them. The moduli, the formation energy and any dielectric constant are VASP's, of the cells as VASP had left them. A cell counts as relaxed if no force is over 0.15 eV/Å. A learned potential proposes how the ions follow a strain or a field, and directions in which it slides are pinned. That can leave one cell's modulus a fifth too high. The moduli are Voigt's averages, an upper bound. Neighbours are counted within 0.4 Å of the sum of their covalent radii but not across four-membered rings, and their means are over the atoms. The mean bond length averages each kind of bond's median. The formation energy is from the elements' crystals and molecules, whose runs had their own cutoff and k-meshes, with no correction. The electrons' responses are plain r²SCAN's. The spectrum is our DFT code's, of independent electrons on a 2×2×2 mesh, with the empty bands raised by HSE06's shift. Tauc's line is fitted where α is 100,000 to 400,000 per cm. The index is at 1550 nm, from that spectrum alone. The index leaves out the defects' absorption, below the Tauc gap or under 0.25 eV in r²SCAN. From that cut up to the foot of the range of Tauc's fit, or to 0.2 eV above the cut if that is higher, ε₂ is capped by a curve of Tauc's form, (1 − cut/E)², which is scaled to meet the spectrum there, so that ε₂ falls to zero with no step. That shape is a choice. The cut, and the share of ε₂ that the cap keeps, are the whole glass's. A nearly gapless cell's index can be a fifth from the others'. In plain r²SCAN this cell's gap is 0.26 eV at Γ, but 0.13 eV on the spectrum's mesh, so a gap at Γ overstates its band gap.", "check_against_measurements": {"summary": "Against measurements on chalcogenide films and glasses, this method's mean error, and its root-mean-square error in a change, were: density 3% low and 4% (32 cases, and 1 with no value); Young's modulus 14% low and 20% (32 cases); index 7% high and 11% (18 cases); dielectric constant κ 4% high and 24% (8 cases, and 2 with no value); Tauc gap 22% low and 29% (27 cases). Over amorphous materials of all sorts, they were 1% high and 2% for 50 bond lengths, and 1% high and 13% for 53 coordination numbers. Between like materials the Tauc gap did no better than predicting no change. There were too few cases to judge dielectric constant κ. No formation energy or thermal conductivity was compared. The check didn't have the cap on the spectrum, or our DFT code's relaxation, spectra and levels, so the errors with those are untested.", "properties": {"density": {"bar": "met", "least_change_taken_as_resolved": "10%"}, "Young's modulus": {"bar": "missed, with an error in a change of 20%, against a bar of 13% and 44% for predicting no change", "least_change_taken_as_resolved": "22%"}, "refractive index": {"bar": "missed, with an error in a change of 11%, against a bar of 3.5% and 22% for predicting no change", "least_change_taken_as_resolved": "13%"}, "mean bond length": {"bar": "missed, with an error in a change of 2.7% among films, against a bar of 2% and 22% for predicting no change", "least_change_taken_as_resolved": "4%"}, "mean coordination number": {"bar": "missed, with an error in a change of 13% (15% among films), against a bar of 10% and 69% for predicting no change", "least_change_taken_as_resolved": "17%"}}, "failed": {"Tauc gap, between like materials": "an error in a change of 29%, against a bar of 9% and 24% for predicting no change"}}, "atoms_in_the_cell": {"Sb": 24, "Si": 6, "Te": 67}, "density_g_per_cm3": 5.635, "youngs_modulus_gpa": null, "mean_coordination": 2.495, "mean_bond_length_angstrom": 2.804, "formation_energy_ev_per_atom": 0.02, "refractive_index": 4.409, "tauc_gap_ev": 0.732, "bulk_modulus_gpa": null, "shear_modulus_gpa": null, "hse06_gap_between_levels_at_gamma_ev": 0.416, "failures": ["It gave no response to a field. As VASP had left it, its gap in r²SCAN is under 0.25 eV, which is too narrow for a finite field."], "structure_from_the_learned_potential": {"cubic_cell_side_angstrom": 14.928, "positions_angstrom": {"Sb": [[2.273, 9.48, 1.648], [14.006, 9.871, 4.239], [6.673, 9.644, 1.884], [13.317, 9.302, 14.881], [12.224, 2.694, 1.573], [1.268, 14.558, 8.036], [13.819, 14.052, 14.733], [7.343, 1.952, 5.568], [11.825, 8.236, 10.662], [3.877, 3.242, 11.289], [8.303, 2.882, 12.051], [4.553, 13.811, 5.618], [9.595, 5.238, 6.377], [14.327, 5.818, 12.681], [0.594, 5.943, 8.655], [10.33, 10.239, 3.82], [4.079, 8.549, 12.915], [9.518, 14.595, 0.279], [7.274, 6.069, 14.923], [4.417, 9.089, 5.186], [4.463, 1.749, 2.139], [14.628, 5.987, 2.13], [4.483, 12.986, 0.43], [8.232, 8.233, 9.552]], "Si": [[11.591, 11.416, 7.457], [2.632, 0.943, 13.964], [11.707, 5.828, 9.661], [8.422, 2.977, 1.136], [4.877, 9.95, 9.06], [6.264, 9.997, 12.625]], "Te": [[10.072, 5.335, 3.575], [6.229, 4.765, 11.635], [11.933, 11.819, 11.226], [4.17, 1.626, 4.953], [10.71, 10.851, 14.702], [14.497, 3.614, 0.058], [11.749, 0.951, 13.934], [12.543, 4.002, 11.155], [14.604, 8.146, 10.794], [2.041, 4.036, 6.786], [8.974, 14.1, 11.743], [2.178, 0.1, 1.37], [11.176, 0.49, 10.435], [13.062, 2.117, 8.407], [4.075, 14.498, 8.319], [9.177, 5.504, 9.68], [0.28, 2.286, 4.602], [4.151, 11.167, 3.234], [2.429, 10.052, 9.608], [3.508, 5.312, 4.583], [5.822, 10.841, 6.915], [6.782, 7.86, 4.224], [0.895, 7.421, 14.795], [4.626, 7.254, 0.444], [8.936, 8.091, 1.05], [14.147, 11.757, 12.901], [12.364, 7.847, 2.221], [13.656, 0.531, 2.787], [11.535, 12.479, 5.183], [13.456, 0.496, 6.187], [1.7, 8.341, 7.446], [11.803, 7.169, 13.378], [4.353, 14.396, 12.907], [12.653, 4.282, 4.046], [10.016, 4.359, 14.739], [6.648, 5.208, 6.326], [11.992, 8.949, 7.243], [2.668, 10.771, 13.972], [7.099, 0.793, 10.544], [1.006, 7.781, 4.231], [6.946, 11.663, 14.407], [7.996, 11.692, 3.369], [7.57, 14.141, 5.989], [12.641, 5.653, 7.326], [0.88, 11.363, 6.132], [5.49, 7.547, 9.421], [0.479, 0.898, 12.54], [10.117, 2.413, 6.433], [8.331, 8.535, 12.404], [6.289, 14.472, 2.156], [13.591, 12.041, 8.889], [9.389, 8.643, 6.015], [2.375, 5.632, 11.047], [0.874, 2.314, 9.043], [5.932, 11.578, 10.679], [1.567, 13.736, 4.907], [6.287, 3.005, 7.962], [9.521, 11.869, 8.79], [6.737, 4.424, 2.32], [1.264, 13.728, 10.864], [9.555, 1.322, 2.676], [11.693, 12.785, 1.482], [7.203, 1.555, 14.341], [9.888, 14.622, 8.048], [0.065, 11.276, 1.924], [3.372, 3.345, 14.069], [2.048, 4.047, 2.594]]}}, "structure_relaxed_by_dft": {"cubic_cell_side_angstrom": 15.081, "positions_angstrom": {"Sb": [[2.309, 9.532, 1.583], [14.116, 9.742, 4.058], [6.722, 9.739, 1.923], [13.373, 9.424, 15.055], [12.255, 2.778, 1.732], [1.421, 14.984, 8.262], [13.87, 14.223, 14.858], [7.553, 1.996, 5.679], [12.078, 8.277, 10.865], [3.815, 3.319, 11.384], [8.291, 3.031, 12.31], [4.462, 14.061, 5.602], [9.631, 5.342, 6.513], [14.332, 5.735, 13.059], [0.664, 6.243, 9.103], [10.355, 10.275, 3.687], [4.199, 8.761, 13.014], [9.621, 14.796, 0.347], [7.306, 6.137, 0.013], [4.473, 9.23, 5.264], [4.505, 1.75, 2.144], [14.892, 6.012, 2.189], [4.575, 13.16, 0.379], [8.34, 8.384, 9.714]], "Si": [[12.065, 11.369, 7.137], [2.651, 0.929, 14.037], [11.7, 5.85, 9.863], [8.417, 3.043, 1.196], [5.026, 10.143, 9.134], [6.39, 10.216, 12.719]], "Te": [[10.105, 5.262, 3.738], [6.168, 4.825, 11.699], [12.123, 11.953, 10.986], [4.12, 1.727, 4.934], [10.774, 10.888, 14.939], [14.557, 3.655, 0.036], [11.836, 1.081, 14.211], [12.434, 3.976, 11.346], [14.854, 8.392, 11.015], [1.971, 4.183, 6.922], [9.099, 14.276, 11.982], [2.213, 0.057, 1.285], [11.626, 14.709, 10.751], [13.27, 2.03, 8.691], [4.231, 14.722, 8.356], [9.155, 5.672, 9.941], [0.126, 2.3, 4.698], [4.05, 11.21, 3.276], [2.558, 10.253, 9.645], [3.526, 5.316, 4.688], [5.934, 10.991, 6.957], [6.765, 7.937, 4.272], [0.823, 7.414, 14.922], [4.68, 7.486, 0.423], [8.949, 8.114, 1.138], [14.113, 11.961, 13.02], [12.517, 7.909, 2.349], [13.869, 0.645, 2.746], [11.869, 12.457, 4.91], [13.611, 0.556, 6.398], [1.98, 8.346, 7.703], [11.849, 7.241, 13.546], [4.399, 14.554, 12.974], [12.778, 4.273, 4.185], [10.018, 4.494, 15.031], [6.504, 5.196, 6.4], [12.175, 8.848, 7.088], [2.701, 10.919, 14.114], [7.539, 0.961, 10.514], [1.139, 7.845, 4.144], [7.055, 11.78, 14.583], [8.066, 11.838, 3.363], [7.816, 14.275, 6.012], [12.499, 5.48, 7.508], [0.996, 11.444, 6.075], [5.601, 7.736, 9.606], [0.476, 0.95, 12.619], [10.059, 2.559, 6.877], [8.427, 8.68, 12.547], [6.319, 14.612, 2.302], [14.283, 11.962, 8.27], [9.543, 8.722, 5.962], [2.395, 5.788, 11.336], [0.904, 2.566, 9.241], [6.154, 11.766, 10.714], [1.599, 13.909, 4.983], [6.018, 2.931, 7.896], [9.96, 11.771, 8.511], [6.685, 4.502, 2.326], [1.035, 13.928, 10.932], [9.628, 1.403, 2.74], [11.724, 12.946, 1.424], [7.208, 1.618, 14.542], [9.751, 14.496, 8.08], [0.036, 11.328, 1.836], [3.366, 3.34, 14.168], [2.126, 4.099, 2.62]]}}, "structure_as_vasp_had_left_it": {"cubic_cell_side_angstrom": 15.037, "positions_angstrom": {"Sb": [[2.337, 9.513, 1.619], [14.137, 9.853, 4.205], [6.72, 9.704, 1.931], [13.349, 9.375, 15.027], [12.306, 2.706, 1.589], [1.389, 14.739, 8.187], [13.903, 14.058, 14.84], [7.497, 1.976, 5.6], [12.031, 8.344, 10.721], [3.872, 3.301, 11.284], [8.263, 2.932, 12.193], [4.55, 13.992, 5.504], [9.61, 5.368, 6.48], [14.388, 5.844, 12.893], [0.717, 6.073, 8.818], [10.331, 10.307, 3.777], [4.178, 8.686, 12.973], [9.603, 14.676, 0.35], [7.324, 6.115, 0.008], [4.411, 9.223, 5.247], [4.512, 1.856, 2.096], [14.767, 5.993, 2.218], [4.539, 13.149, 0.473], [8.378, 8.376, 9.663]], "Si": [[11.802, 11.424, 7.356], [2.642, 0.938, 14.013], [11.717, 5.875, 9.749], [8.454, 3.01, 1.162], [4.995, 10.139, 9.116], [6.35, 10.177, 12.687]], "Te": [[10.137, 5.259, 3.701], [6.2, 4.834, 11.681], [12.102, 11.898, 11.074], [4.142, 1.727, 4.904], [10.726, 10.841, 14.756], [14.591, 3.651, 0.023], [11.858, 0.898, 14.077], [12.554, 4.039, 11.22], [14.808, 8.269, 10.932], [2.026, 4.042, 6.908], [9.037, 14.279, 11.926], [2.203, 0.115, 1.317], [11.355, 0.158, 10.539], [13.17, 2.099, 8.547], [4.212, 14.641, 8.262], [9.179, 5.637, 9.876], [0.148, 2.202, 4.615], [4.112, 11.222, 3.236], [2.543, 10.198, 9.666], [3.538, 5.298, 4.7], [5.905, 10.975, 6.934], [6.733, 7.887, 4.304], [0.814, 7.418, 14.935], [4.698, 7.464, 0.455], [8.969, 8.063, 1.171], [14.176, 11.791, 12.898], [12.461, 7.919, 2.36], [13.781, 0.511, 2.727], [11.747, 12.492, 5.094], [13.553, 0.476, 6.348], [1.834, 8.424, 7.57], [11.864, 7.261, 13.445], [4.43, 14.517, 13.022], [12.764, 4.153, 4.112], [10.031, 4.452, 14.907], [6.488, 5.237, 6.427], [12.046, 8.921, 7.182], [2.694, 10.854, 14.109], [7.226, 0.871, 10.54], [1.052, 7.798, 4.262], [7.004, 11.721, 14.578], [8.039, 11.845, 3.367], [7.71, 14.257, 5.993], [12.518, 5.571, 7.376], [0.931, 11.441, 6.176], [5.617, 7.743, 9.591], [0.489, 0.783, 12.564], [10.062, 2.534, 6.778], [8.424, 8.68, 12.511], [6.318, 14.626, 2.278], [13.915, 11.984, 8.683], [9.414, 8.686, 5.986], [2.416, 5.75, 11.124], [0.88, 2.38, 9.206], [6.053, 11.778, 10.732], [1.553, 13.85, 4.98], [6.046, 2.923, 7.874], [9.709, 11.867, 8.697], [6.723, 4.453, 2.333], [1.41, 13.759, 10.965], [9.669, 1.369, 2.707], [11.673, 12.784, 1.44], [7.205, 1.587, 14.496], [9.737, 14.656, 8.179], [0.087, 11.314, 1.896], [3.317, 3.365, 14.055], [2.112, 4.106, 2.614]]}}, "notes_on_the_results": {"why_null": "Values of youngs_modulus_gpa, bulk_modulus_gpa and shear_modulus_gpa that aren't known to be sound are left out."}, "run_times": ["melt and quench on a learned NEP in LAMMPS, and an anneal on PET-MAD-S 1.6, 6 runs (97 to 103 atoms): 1,177 to 1,437 s each on 4 vCPUs (AMD EPYC).", "r²SCAN+rVV10 relaxation in our DFT code, 6 runs (97 to 103 atoms): 144 to 371 s each on 8 vCPUs (AMD EPYC, Intel Xeon).", "r²SCAN optical spectrum and HSE06 levels in our DFT code, 6 runs (97 to 103 atoms): 125 to 282 s each on 16 vCPUs (AMD EPYC)."]}